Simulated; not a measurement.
{"formula": "Lu2Cu(SO4)2(TeO3)2", "space_group": "P-1", "property": "infrared spectrum", "method": {"name": "r²SCAN, from the harmonic vibrations at Γ and the Born charges, with those charges from Berry phases, and with the electronic permittivity in HSE06", "program": "dft", "known_error": "In our tests of r²SCAN on 200 measured infrared and Raman lines of 41 crystals, half of the frequencies were within 1.6% and nine in ten within 7%, soft ones worst, but no intensity was compared with a measurement; none of those tests was on a magnet."}, "notes": ["In our tests HSE06's electronic permittivity was 5% below the measured one in MnO, and 7 to 25% below PBEsol+U's in four oxides.", "By symmetry, the optical modes are 30Ag, seen in Raman spectra alone; and 30Au, seen in infrared spectra alone.", "Only a few kinds of bond are examined in naming a mode's motion, so it may also stretch others.", "The lines are at their harmonic, transverse frequencies. Stability away from Γ wasn't calculated. Intensities are areas, averaged over directions and for a mole of the formula as it's written. A relative one has the largest as 100, and is null where symmetry forbids the line. Only the main shares of the kinetic energy are given.", "The values leave out spin–orbit coupling.", "The remaining notes are on the crystal's structure and ground state.", "r²SCAN can choose the wrong magnetic order, or give one to a crystal that really has none."], "caution": "Some of these results are doubtful; see the notes after them.", "structure": {"cell": {"a": 5.331, "b": 8.102, "c": 8.128, "alpha": 114.96, "beta": 105.7, "gamma": 96.92}, "sites": [["Lu", "2i", 0.3269, 0.2666, 0.4659], ["Cu", "1a", 0, 0, 0], ["Te", "2i", 0.3738, 0.7365, 0.859], ["S", "2i", 0.0924, 0.7719, 0.2717], ["O", "2i", 0.0348, 0.2549, 0.9246], ["O", "2i", 0.0584, 0.8061, 0.773], ["O", "2i", 0.1079, 0.321, 0.6759], ["O", "2i", 0.1992, 0.9745, 0.416], ["O", "2i", 0.3213, 0.6844, 0.2818], ["O", "2i", 0.3724, 0.5773, 0.6103], ["O", "2i", 0.3851, 0.0742, 0.1499]], "relaxed_in": "r²SCAN", "starting_structure": "a measured one from the Crystallography Open Database"}, "values": {"infrared_active_lines": 30, "strongest_line_cm-1": 1163, "its_intensity_km_per_mol": 2464, "total_intensity_km_per_mol": 15224, "highest_polar_longitudinal_frequency_cm-1": 1235, "lines": [{"frequency_cm-1": 67, "symmetry": "Ag", "relative_intensity": null, "raman_active": true, "kinetic_energy": "Lu 49%, O 24%, Te 23%"}, {"frequency_cm-1": 70, "symmetry": "Au", "relative_intensity": 3, "raman_active": false, "kinetic_energy": "O 38%, Te 25%, Cu 16%"}, {"frequency_cm-1": 80, "symmetry": "Ag", "relative_intensity": null, "raman_active": true, "kinetic_energy": "Lu 52%, Te 30%, O 18%"}, {"frequency_cm-1": 85, "symmetry": "Ag", "relative_intensity": null, "raman_active": true, "kinetic_energy": "Te 47%, O 25%, Lu 24%"}, {"frequency_cm-1": 94, "symmetry": "Au", "relative_intensity": 1, "raman_active": false, "kinetic_energy": "O 53%, Te 21%"}, {"frequency_cm-1": 105, "symmetry": "Ag", "relative_intensity": null, "raman_active": true, "kinetic_energy": "O 80%", "motion": "turns SO₄ groups"}, {"frequency_cm-1": 109, "symmetry": "Au", "relative_intensity": 0, "raman_active": false, "kinetic_energy": "O 50%, Lu 17%, Cu 16%"}, {"frequency_cm-1": 122, "symmetry": "Au", "relative_intensity": 4, "raman_active": false, "kinetic_energy": "O 67%, Lu 21%"}, {"frequency_cm-1": 125, "symmetry": "Ag", "relative_intensity": null, "raman_active": true, "kinetic_energy": "O 61%, Te 19%"}, {"frequency_cm-1": 128, "symmetry": "Au", "relative_intensity": 3, "raman_active": false, "kinetic_energy": "O 58%, Lu 17%"}, {"frequency_cm-1": 133, "symmetry": "Ag", "relative_intensity": null, "raman_active": true, "kinetic_energy": "O 41%, Lu 34%, Te 15%"}, {"frequency_cm-1": 148, "symmetry": "Au", "relative_intensity": 2, "raman_active": false, "kinetic_energy": "Cu 44%, Te 35%"}, {"frequency_cm-1": 150, "symmetry": "Ag", "relative_intensity": null, "raman_active": true, "kinetic_energy": "O 40%, Te 36%"}, {"frequency_cm-1": 154, "symmetry": "Au", "relative_intensity": 5, "raman_active": false, "kinetic_energy": "Lu 35%, O 33%, Te 25%"}, {"frequency_cm-1": 155, "symmetry": "Ag", "relative_intensity": null, "raman_active": true, "kinetic_energy": "O 38%, Te 35%, Lu 17%"}, {"frequency_cm-1": 167, "symmetry": "Au", "relative_intensity": 4, "raman_active": false, "kinetic_energy": "O 51%, Cu 34%"}, {"frequency_cm-1": 176, "symmetry": "Ag", "relative_intensity": null, "raman_active": true, "kinetic_energy": "O 35%, Lu 34%, Te 26%"}, {"frequency_cm-1": 184, "symmetry": "Ag", "relative_intensity": null, "raman_active": true, "kinetic_energy": "O 66%, S 16%", "motion": "shifts SO₄ groups"}, {"frequency_cm-1": 188, "symmetry": "Au", "relative_intensity": 14, "raman_active": false, "kinetic_energy": "O 63%"}, {"frequency_cm-1": 210, "symmetry": "Au", "relative_intensity": 18, "raman_active": false, "kinetic_energy": "O 64%"}, {"frequency_cm-1": 214, "symmetry": "Ag", "relative_intensity": null, "raman_active": true, "kinetic_energy": "O 82%", "motion": "turns SO₄ groups"}, {"frequency_cm-1": 217, "symmetry": "Au", "relative_intensity": 6, "raman_active": false, "kinetic_energy": "O 58%, Cu 16%"}, {"frequency_cm-1": 221, "symmetry": "Ag", "relative_intensity": null, "raman_active": true, "kinetic_energy": "O 89%"}, {"frequency_cm-1": 229, "symmetry": "Au", "relative_intensity": 14, "raman_active": false, "kinetic_energy": "O 71%, Lu 15%"}, {"frequency_cm-1": 238, "symmetry": "Ag", "relative_intensity": null, "raman_active": true, "kinetic_energy": "O 72%, Lu 18%"}, {"frequency_cm-1": 253, "symmetry": "Au", "relative_intensity": 3, "raman_active": false, "kinetic_energy": "O 72%, Te 15%"}, {"frequency_cm-1": 276, "symmetry": "Ag", "relative_intensity": null, "raman_active": true, "kinetic_energy": "O 78%, Te 20%"}, {"frequency_cm-1": 283, "symmetry": "Au", "relative_intensity": 17, "raman_active": false, "kinetic_energy": "O 53%, Cu 41%"}, {"frequency_cm-1": 302, "symmetry": "Au", "relative_intensity": 11, "raman_active": false, "kinetic_energy": "O 61%, Cu 27%"}, {"frequency_cm-1": 321, "symmetry": "Ag", "relative_intensity": null, "raman_active": true, "kinetic_energy": "O 94%"}, {"frequency_cm-1": 375, "symmetry": "Ag", "relative_intensity": null, "raman_active": true, "kinetic_energy": "O 90%"}, {"frequency_cm-1": 434, "symmetry": "Au", "relative_intensity": 11, "raman_active": false, "kinetic_energy": "O 88%"}, {"frequency_cm-1": 444, "symmetry": "Au", "relative_intensity": 2, "raman_active": false, "kinetic_energy": "O 98%", "motion": "bends SO₄ groups"}, {"frequency_cm-1": 447, "symmetry": "Au", "relative_intensity": 5, "raman_active": false, "kinetic_energy": "O 99%", "motion": "bends SO₄ groups"}, {"frequency_cm-1": 448, "symmetry": "Ag", "relative_intensity": null, "raman_active": true, "kinetic_energy": "O 99%", "motion": "bends SO₄ groups"}, {"frequency_cm-1": 452, "symmetry": "Ag", "relative_intensity": null, "raman_active": true, "kinetic_energy": "O 98%"}, {"frequency_cm-1": 456, "symmetry": "Au", "relative_intensity": 11, "raman_active": false, "kinetic_energy": "O 89%", "motion": "stretches Cu–O"}, {"frequency_cm-1": 468, "symmetry": "Ag", "relative_intensity": null, "raman_active": true, "kinetic_energy": "O 100%", "motion": "bends SO₄ groups"}, {"frequency_cm-1": 479, "symmetry": "Ag", "relative_intensity": null, "raman_active": true, "kinetic_energy": "O 93%"}, {"frequency_cm-1": 500, "symmetry": "Au", "relative_intensity": 33, "raman_active": false, "kinetic_energy": "O 82%"}, {"frequency_cm-1": 590, "symmetry": "Ag", "relative_intensity": null, "raman_active": true, "kinetic_energy": "O 74%, S 25%", "motion": "bends SO₄ groups"}, {"frequency_cm-1": 593, "symmetry": "Au", "relative_intensity": 8, "raman_active": false, "kinetic_energy": "O 75%, S 24%", "motion": "bends SO₄ groups"}, {"frequency_cm-1": 607, "symmetry": "Au", "relative_intensity": 17, "raman_active": false, "kinetic_energy": "O 74%, S 24%", "motion": "bends SO₄ groups"}, {"frequency_cm-1": 609, "symmetry": "Ag", "relative_intensity": null, "raman_active": true, "kinetic_energy": "O 74%, S 26%", "motion": "bends SO₄ groups"}, {"frequency_cm-1": 627, "symmetry": "Au", "relative_intensity": 56, "raman_active": false, "kinetic_energy": "O 90%", "motion": "stretches Te–O"}, {"frequency_cm-1": 639, "symmetry": "Au", "relative_intensity": 1, "raman_active": false, "kinetic_energy": "O 74%, S 25%", "motion": "bends SO₄ groups"}, {"frequency_cm-1": 646, "symmetry": "Ag", "relative_intensity": null, "raman_active": true, "kinetic_energy": "O 92%", "motion": "stretches Te–O"}, {"frequency_cm-1": 648, "symmetry": "Ag", "relative_intensity": null, "raman_active": true, "kinetic_energy": "O 80%, S 19%", "motion": "bends SO₄ groups"}, {"frequency_cm-1": 694, "symmetry": "Au", "relative_intensity": 71, "raman_active": false, "kinetic_energy": "O 92%", "motion": "stretches Te–O"}, {"frequency_cm-1": 716, "symmetry": "Ag", "relative_intensity": null, "raman_active": true, "kinetic_energy": "O 93%", "motion": "stretches Te–O"}, {"frequency_cm-1": 761, "symmetry": "Au", "relative_intensity": 18, "raman_active": false, "kinetic_energy": "O 94%", "motion": "stretches Te–O"}, {"frequency_cm-1": 784, "symmetry": "Ag", "relative_intensity": null, "raman_active": true, "kinetic_energy": "O 94%", "motion": "stretches Te–O"}, {"frequency_cm-1": 1022, "symmetry": "Au", "relative_intensity": 3, "raman_active": false, "kinetic_energy": "O 99%", "motion": "stretches S–O symmetrically"}, {"frequency_cm-1": 1026, "symmetry": "Ag", "relative_intensity": null, "raman_active": true, "kinetic_energy": "O 99%", "motion": "stretches S–O symmetrically"}, {"frequency_cm-1": 1066, "symmetry": "Ag", "relative_intensity": null, "raman_active": true, "kinetic_energy": "O 57%, S 43%", "motion": "stretches S–O antisymmetrically"}, {"frequency_cm-1": 1067, "symmetry": "Au", "relative_intensity": 98, "raman_active": false, "kinetic_energy": "O 57%, S 43%", "motion": "stretches S–O antisymmetrically"}, {"frequency_cm-1": 1110, "symmetry": "Ag", "relative_intensity": null, "raman_active": true, "kinetic_energy": "O 57%, S 43%", "motion": "stretches S–O antisymmetrically"}, {"frequency_cm-1": 1126, "symmetry": "Au", "relative_intensity": 81, "raman_active": false, "kinetic_energy": "O 60%, S 40%", "motion": "stretches S–O antisymmetrically"}, {"frequency_cm-1": 1163, "symmetry": "Au", "relative_intensity": 100, "raman_active": false, "kinetic_energy": "O 55%, S 44%", "motion": "stretches S–O antisymmetrically"}, {"frequency_cm-1": 1178, "symmetry": "Ag", "relative_intensity": null, "raman_active": true, "kinetic_energy": "O 55%, S 45%", "motion": "stretches S–O antisymmetrically"}]}, "ground_state": {"method": "r²SCAN", "program": "dft", "energy_above_hull_meV_per_atom": 0, "magnetic_order": "antiferromagnetic"}, "notes_on_the_results": {"notes": ["The second strongest line, at 1067 cm⁻¹, is 98% as strong as the strongest, so a small error could make them change places.", "The Born charges, as means over directions and each element's atoms, are 4.09 for Lu, 1.94 for Cu, 3.58 for Te, 4.07 for S and −1.82 for O. A line's dipole needn't follow from the mean Born charges, since their principal values run from 1.54 to 2.56 for Cu, from 2.33 to 4.47 for Te and from −3.39 to −0.78 for O.", "The remaining notes are on the crystal's structure and ground state.", "Without a U, the gap in r²SCAN of a compound with moments on an open d shell can be several times too narrow."]}, "run_times": {"this_property": ["r²SCAN finite-difference Γ-point phonons with their ground state (42 atoms, 36 k-points, spin-polarised): 42 min on 16 vCPUs (AMD EPYC).", "r²SCAN single point with Berry-phase polarisation, 64 runs (42 atoms, 48 k-points, spin-polarised): 31 s to 1.9 min each on 16 vCPUs (AMD EPYC), summing to 94 min.", "HSE06 single point (42 atoms, 12 k-points, spin-polarised): 79 s on 16 vCPUs (AMD EPYC).", "HSE06 DFPT permittivity and Born charges with their ground state (42 atoms, 12 k-points, further k-points of its own for the field's response, spin-polarised): 17 min on 32 vCPUs (AMD EPYC).", "Together these used 45 vCPU-hours."]}}